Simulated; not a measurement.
{"step": "HCOOH* → CHOH* + O*", "face": "Ir(211)", "about": "Part of a network of reactions for the thermal atomic layer deposition of Ir on itself. The slab was cut from the crystal at rev-vdW-DF2's lattice (a = 3.859 Å), and is 8.5 Å thick, with its lowest 50% of atoms held. It has (111) terraces three atoms wide, between (100) steps. In rev-vdW-DF2's tests of this slab with Cl, CO and an adatom, a finer k-mesh than the energies' moved an energy of adsorption by up to 0.008 eV (0.4%), a wider cell (where the site was the same) by 0.009 eV (0.5%), and more held layers by 0.02 eV (1.2%), where the percentages are of those energies' mean size.", "method": "Plane-wave PAW DFT in our DFT code. rev-vdW-DF2 made the structures and vibrations, from starts that learned potentials proposed, and r²SCAN+rVV10, optB88-vdW and RPBE are single points on those structures. optB88-vdW is close kin to rev-vdW-DF2, so their agreement shows little, and RPBE has no dispersion, so it binds large fragments too weakly. A star marks what is adsorbed. Each fragment is alone in its cell on a clean face, where a film that grows is crowded and rough. Energies are electronic, with no zero-point energy unless they say so. The slab is Ir72, with its lowest 36 atoms held, in a cell of 1.09 nm² by 25 Å, with a dipole correction. Its k-mesh is 2×2 shifted for structures and 3×3 shifted for energies, which are extrapolated from a Gaussian smearing of 0.2 eV. Each energy had a search for lower electronic states. rev-vdW-DF2's also tested for a magnet, and the other methods have spin only where it found one. Wavenumbers are with the slab held still, so by the reduced mass the stretch of a bond to one of its atoms is too low, by up to about half where that atom is much the lighter. Reactants and products are each at their lowest found, and apart, from runs that aren't among those timed here. Free molecules and solids were relaxed in rev-vdW-DF2 too, in cells and meshes of their own, and each method has one cutoff for them and the slab. Atoms count as bonded within 1.22 times the sum of their covalent radii plus 0.1 Å, and hollows of different stacking aren't told apart.", "search": "The learned potential PET-MAD began 18 scans and 40 guesses with the bonds half made, and refined the lowest, which it also tried at 24 other places. Another learned potential climbed from 32 copies of the lowest tops. DFT tried 4 of the lowest paths, and a lower one may exist. Moves between sites and conformers are taken to be faster than the step. One calculator jumped between all these structures, which is the likely cause of any warning on its trajectory's energy.", "known_errors": ["Against 15 barriers of small molecules on Ru, Rh, Ir and NiAl, derived from measurements (three are those of functionals that match molecular beams, one of them RPBE), the mean absolute error was 0.41 eV (46% of the mean size) in rev-vdW-DF2, 0.50 (55%) in r²SCAN+rVV10, 0.35 (39%) in optB88-vdW and 0.16 (18%) in RPBE. On average rev-vdW-DF2 put the 7 from the gas 0.56 eV (77%) too low, the 5 splittings on the surface 0.29 eV (31%) too low and the 3 recombinations 0.28 eV (22%) too high. In rev-vdW-DF2, 29 differences between them of over 0.2 eV (0.87 on average) were 58% off, and 86% had the right sign. So rev-vdW-DF2 missed our pass mark (0.2 eV and 25%, with differences under 50% off and 85% right in sign). RPBE met it. Trends between faces are barely tested. No measured case had a halogen, a precursor or a large ligand, or was on Mo or a silicide.", "A random 162 steps were searched again on PET-MAD alone, about three times as hard and from another seed. In rev-vdW-DF2 its top was over 0.1 eV lower (about 14% of a typical barrier) in 24, and that much higher in 11. Only 10 of the lower ones were converged saddles that lead to the products, and those were at most 0.5 eV lower.", "As a test of the program alone, VASP made r²SCAN+rVV10 single points on the same structures for 1099 steps of smaller fragments without spin. Its barriers differed from our DFT code's by a mean 0.004 eV (0.6% of their mean size), and by at most 0.03."], "outcome": "The top is a saddle that was converged on DFT's forces, with a negative curvature along its mode. DFT relaxations from its two sides gave the structures before and after it. Those could stop at 0.05 eV/Å, so either may be a shelf and no true minimum.", "top_above_the_reactants_eV": {"rev-vdW-DF2": 0.64, "r²SCAN+rVV10": 0.68, "optB88-vdW": 0.65, "RPBE": 0.87, "range": "0.23 eV, 32% of their mean size (0.04 eV without RPBE)"}, "top_above_the_free_molecule_eV": {"rev-vdW-DF2": -0.47, "r²SCAN+rVV10": -0.67, "optB88-vdW": -0.47, "RPBE": 0.4, "range": "1.07 eV, 213% of their mean size (0.20 eV without RPBE)", "signs": "differ, but only by RPBE's"}, "reaction_energy_eV": {"rev-vdW-DF2": -0.6, "r²SCAN+rVV10": -0.67, "optB88-vdW": -0.57, "RPBE": -0.49, "range": "0.18 eV, 31% of their mean size (0.10 eV without RPBE)", "signs": "agree"}, "rates": {"about": "By transition-state theory, at kT/h over the highest in free energy of the top and the two sides, with no tunnelling, diffusion or count of equivalent paths. Where two fragments meet, a constant is per site, and is to be multiplied by both coverages. The adsorbate's atoms vibrate harmonically on a rigid slab, with imaginary modes and those under 50 cm⁻¹ raised to that, which understates the entropy of what is loosely bound.", "°C": [200, 300, 400], "forward": {"rev-vdW-DF2_zero_point_change_to_the_top_eV": -0.04, "rev-vdW-DF2_prefactor_over_the_top_at_300_°C_per_s": "4.2e+11", "log10_rate_constant_per_s": {"rev-vdW-DF2": [5.2, 6.3, 7.1], "r²SCAN+rVV10": [4.8, 6.0, 6.8], "optB88-vdW": [5.0, 6.2, 7.0], "RPBE": [2.7, 4.3, 5.4], "range": [2.5, 2.0, 1.7], "range_without_RPBE": [0.4, 0.3, 0.3]}}, "backward": {"rev-vdW-DF2_zero_point_change_to_the_top_eV": 0.02, "rev-vdW-DF2_prefactor_over_the_top_at_300_°C_per_s": "2.4e+12", "log10_rate_constant_per_s": {"rev-vdW-DF2": [-1.1, 1.2, 2.9], "r²SCAN+rVV10": [-2.2, 0.4, 2.1], "optB88-vdW": [-0.8, 1.5, 3.1], "RPBE": [-2.4, 0.2, 2.0], "range": [1.6, 1.3, 1.1], "range_without_RPBE": [1.4, 1.1, 1.0]}}, "from_the_gas": {"about": "Of an ideal gas that is trapped at every collision, and then either leaves or takes this step, on 15 sites a nm².", "collisions_per_site_and_s_at_10_Pa": [12000.0, 11000.0, 10000.0], "log10_chance_per_collision": {"rev-vdW-DF2": [-0.3, -0.8, -1.3], "r²SCAN+rVV10": [0.0, 0.0, -0.2], "optB88-vdW": [-0.3, -0.8, -1.3], "RPBE": [-9.3, -8.4, -7.8], "range": [9.3, 8.4, 7.6], "range_without_RPBE": [0.3, 0.8, 1.1]}}}, "in_rev-vdW-DF2": {"apart": {"HCOOH*": "O to 1 Ir", "CHOH*": "C to 2 Ir", "O*": "O to 2 Ir"}, "along_the_path": {"before": {"eV_against_the_top_on_the_structures_mesh": -0.23, "parting_O1–C2_Å": 1.45, "bonded": "O to 2 Ir; C to 1 Ir"}, "top": {"eV_against_the_top_on_the_structures_mesh": 0.0, "parting_O1–C2_Å": 1.9, "bonded": "O to 2 Ir; C to 1 Ir"}, "after": {"eV_against_the_top_on_the_structures_mesh": -0.69, "parting_O1–C2_Å": 3.07, "bonded": "O to 2 Ir; C to 1 Ir"}}, "at_the_top": {"bonds_to_the_slab_Å": {"O1–Ir(s)": [2.02, 2.02], "C2–Ir(s)": [2.03]}, "own_bonds_Å": {"C2–H3": 1.1, "C2–O4": 1.32, "O4–H5": 0.99}, "bader_charge_e": -0.53, "bader_charges_e": {"O1": -0.76, "C2": 0.67, "H3": 0.09, "O4": -1.08, "H5": 0.55}, "work_function_eV": {"clean": 5.53, "with_it": 5.55}, "d_band_centre_of_the_bonded_atoms_when_clean_eV": -2.03, "largest_move_of_a_slab_atom_Å": 0.12, "wavenumbers_cm-1": "344i 113 155 272 300 403 501 554 593 994 1171 1242 1356 3028 3292", "structure_Å": "O1 0.00 0.00 1.50; C2 -1.21 -1.46 1.41; H3 -1.99 -0.92 1.96; O4 -0.71 -2.44 2.15; H5 -0.12 -3.00 1.59; Ir(s) -0.82 1.17 0.07; Ir(s) 1.31 -0.57 0.07; Ir(s) -1.18 -1.44 -0.62"}}, "notes": ["No barrier was sought between the gas and its adsorbed state."], "run_times": ["a search for a fragment's poses with the learned potential PET-MAD (77 atoms): 428 s on 16 vCPUs (AMD EPYC).", "a search for a step's saddles with the learned potential PET-MAD (77 atoms): 463 s on 16 vCPUs (AMD EPYC).", "rev-vdW-DF2 search for a saddle and its ends in our DFT code, with the learned potential PET-MAD choosing the steps, 2 runs (77 atoms): 461 to 1,120 s each on 16 vCPUs (AMD EPYC, Intel Xeon).", "rev-vdW-DF2 relaxation of a slab in our DFT code (72 atoms): 37 s on 16 vCPUs (AMD EPYC).", "rev-vdW-DF2 single point on a slab in our DFT code, with a search for lower electronic states, 3 runs (72 to 77 atoms): 23 to 699 s each on 16 vCPUs (AMD EPYC, Intel Xeon).", "r²SCAN+rVV10 single point on a slab in our DFT code, with a search for lower electronic states, 2 runs (72 to 77 atoms): 120 to 755 s each on 16 vCPUs (AMD EPYC, Intel Xeon).", "optB88-vdW single point on a slab in our DFT code, with a search for lower electronic states, 2 runs (72 to 77 atoms): 48 to 109 s each on 16 vCPUs (AMD EPYC, Intel Xeon).", "RPBE single point on a slab in our DFT code, with a search for lower electronic states, 2 runs (72 to 77 atoms): 37 to 72 s each on 16 vCPUs (AMD EPYC, Intel Xeon).", "searches for saddles and their ends with a learned potential, and not DFT (77 atoms): 19 s on one shared H100.", "rev-vdW-DF2 force constants of an adsorbate by finite differences in our DFT code (77 atoms): 1,042 s on 16 vCPUs (Intel Xeon)."]}